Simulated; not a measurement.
{"molecule": "NbF5(PH3)", "what": "The cross section and rate for the ionisation of pentafluoro(phosphine)niobium by electrons, with its polarisability, in the gas", "formula": "H3F5NbP", "ligands": {"PH3": "phosphine"}, "about": "Each species is calculated as one molecule in vacuum, in its lowest form found. Molecules are chosen to fill series, and some have never been made.", "series": ["The ions of NbF5L (L neutral), in the gas"], "method": {"structure": "The lowest form found of the neutral, a singlet, from starts that the learned potential OrbMol-v2 proposed. It was relaxed in ωB97X-D3(BJ), in PySCF.", "cross_section": "The binary-encounter-Bethe (BEB) model of Kim and Rudd (Phys. Rev. A 50, 3954), a formula with no fitted constant, on the binding and kinetic energies of Hartree–Fock orbitals from PySCF 2.15.1. Those are in def2-TZVP. The level with the largest share (94%) of the orbital that ωB97X-D3(BJ)'s ion lacks is moved to ωB97M-V's vertical ionisation energy, as is any that lies above that, and the others keep Hartree–Fock's energies, which are often too deep. The rates depend strongly on those levels, so they're rougher than the peak. It's the total over all the ions that a collision gives, but leaves out excitation followed by autoionisation. Orbitals of like energies are listed together. Atoms beyond Ne have that basis uncontracted, and SBKJC core potentials, after Huo and Kim (Chem. Phys. Lett. 319, 576). Ionisation from those cores is left out.", "on_G₀W₀'s_levels": "The same sum, on ωB97X-D3(BJ)'s orbitals in that basis, with their binding energies from PySCF's G₀W₀ (density-fitted, by analytic continuation), and with no level moved. Each estimates a band of the photoelectron spectrum, without spin–orbit coupling, though beyond about 20 eV a real band often breaks up into satellites. Levels that DFT puts deeper than 40 eV only keep DFT's energies, and are marked so. A level's make-up is Löwdin's, in the free atoms' orbitals.", "dipole_and_polarisability": "ωB97M-V without its VV10 term, in PySCF, with all electrons in x2c-TZVPPall and diffuse functions. The polarisability is the electronic part alone, from the dipole in small static fields."}, "checks_against_measurements": ["On 1 measured peak cross section of a transition metal's compound, BEB on Hartree–Fock's levels is off by 0.30 Å² (2.0%), but that is too few to judge. BEB on G₀W₀'s levels is off by 9.7%.", "The rates, and the cross sections away from the peak, aren't checked.", "On 23 measured first photoelectron bands of transition metals' compounds (mostly closed shells), G₀W₀ is off by a mean of 0.25 eV (2.6%) and at most 0.7 eV, which passes the limit of 5% that was set beforehand. Their deeper levels aren't checked.", "On 16 measured polarisabilities (of hydrides, halides, three metallocenes and OsO4), ωB97M-V is off by a mean of 0.31 Å³ (3.6%), which passes the limit of 6% that was set beforehand, as do its trends. It had no case like this one, so this counts as unchecked."], "vertical_ionisation_energy_eV": {"ωB97M-V": 11.83, "PBE0-D3(BJ)": 11.62, "r²SCAN-D4": 11.37, "B2GP-PLYP-D3(BJ)": 11.75, "CCSD(T)": 11.89}, "Hartree–Fock_orbitals_[binding_eV,kinetic_eV,electrons]": [[12.8, 26.7, 2, "moved to the ionisation energy"], [16.1, 20.4, 4], [16.8, 89.7, 2], [17.4, 85.3, 10], [18.0, 80.0, 6], [19.2, 75.8, 6], [19.6, 70.8, 2], [20.2, 78.1, 4], [25.2, 10.6, 2], [41.5, 106.7, 4], [42.8, 104.7, 6], [52.1, 48.5, 6], [81.2, 31.4, 2], [715.6, 1013.4, 10]], "BEB_cross_section_Å²": {"12 eV": 0.0163, "15 eV": 0.312, "20 eV": 1.58, "30 eV": 5.36, "50 eV": 9.27, "70 eV": 10.9, "100 eV": 11.5, "200 eV": 10.4, "500 eV": 6.74, "1000 eV": 4.27}, "its_peak": {"eV": 106, "Å²": 11.5}, "BEB_rate_coefficient_for_Maxwellian_electrons_m³_per_s": {"kT = 2 eV": {"value": 5.1e-17, "with_the_methods'_highest_and_lowest_ionisation_energies": [4.9e-17, 6.4e-17]}, "kT = 3 eV": {"value": 6.5e-16, "with_the_methods'_highest_and_lowest_ionisation_energies": [6.4e-16, 7.4e-16]}, "kT = 5 eV": {"value": 6.6e-15, "with_the_methods'_highest_and_lowest_ionisation_energies": [6.5e-15, 7e-15]}, "kT = 10 eV": {"value": 5e-14, "with_the_methods'_highest_and_lowest_ionisation_energies": [5e-14, 5.2e-14]}}, "on_G₀W₀'s_levels": {"G₀W₀_levels_[binding_eV,kinetic_eV,electrons,make-up]": [[12.0, 33.3, 2, "57% P 3p"], [14.1, 92.4, 2, "100% F 2p"], [14.7, 87.3, 6, "97% F 2p"], [14.8, 76.5, 4, "83% F 2p"], [15.3, 67.5, 6, "73% F 2p"], [15.5, 59.2, 2, "63% F 2p"], [15.6, 46.8, 2, "44% F 2p, 27% P 3p"], [16.3, 81.2, 2, "91% F 2p"], [16.7, 69.0, 6, "75% F 2p, 22% Nb 4d"], [17.3, 77.8, 4, "76% F 2p"], [22.7, 10.5, 2, "58% P 3s, 36% H 1s"], [35.4, 109.7, 4, "93% F 2s"], [36.4, 106.3, 6, "86% F 2s"], [45.9, 46.7, 6, "92% Nb 4p", "DFT's"], [70.9, 31.3, 2, "97% Nb 4s", "DFT's"], [673.9, 1012.9, 10, "100% F 1s", "DFT's"]], "BEB_cross_section_Å²": {"15 eV": 0.309, "20 eV": 2.73, "30 eV": 7.14, "50 eV": 11.6, "70 eV": 13.3, "100 eV": 13.9, "200 eV": 12.4, "500 eV": 7.96, "1000 eV": 5.01}, "its_peak": {"eV": 102, "Å²": 13.9}, "BEB_rate_coefficient_for_Maxwellian_electrons_m³_per_s": {"kT = 2 eV": 7e-17, "kT = 3 eV": 9.6e-16, "kT = 5 eV": 9.5e-15, "kT = 10 eV": 6.8e-14}, "agreement": "Its first level, at 12.01 eV, is 2% above ωB97M-V's vertical ionisation energy. Its peak is 21% above that on Hartree–Fock's levels, and its rate at kT = 3 eV is 48% above theirs."}, "in_ωB97M-V": {"dipole_moment_D": 4.05, "mean_polarisability_Å³": 10.4}, "atoms_in_ωB97X-D3(BJ)_Å": "Nb 0.000 0.000 0.000; F 1.687 -0.585 -0.561; F -0.594 -1.770 -0.135; F -1.791 0.548 -0.073; F 0.287 0.107 1.816; F 0.498 1.733 -0.512; P -0.469 -0.112 -2.711; H -1.135 0.987 -3.277; H -1.264 -1.159 -3.204; H 0.628 -0.208 -3.582", "run_times": ["ωB97X-D3(BJ) relaxations of a neutral species, with its vibrations, and its single points in four functionals and with spin–orbit coupling, and its ions at that structure, its Hartree–Fock orbitals and its dipole in small fields, in PySCF (10 atoms): 1,054 s on 8 vCPUs (AMD EPYC).", "ωB97X-D3(BJ) single points of a neutral and its cation, with the neutral's Hartree–Fock orbitals and G0W0 levels, in PySCF (10 atoms): 80 s on 8 vCPUs (Intel Xeon)."]}